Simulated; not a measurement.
{"formula": "Si2SeS3", "space_group": "Cm", "property": "lattice thermal conductivity", "of": {"temperature_K": 600}, "method": {"name": "the phonons' Boltzmann equation by relaxation times, with three-phonon and isotope scattering, and wave-like tunnelling between branches, on forces from r²SCAN+rVV10", "program": "The DFT code and phono3py 4.13, with our own scripts for the force constants", "known_error": "In our tests near 300 K, some in PBEsol, crystals that were too anharmonic for this method or had imaginary modes came out at 0.3 to 4 times the measured value."}, "notes": ["Se and S are ordered here on sites with like surroundings, over which a real sample may mix them at random. The conductivity is the ordered model's. Scattering by disorder is left out, so the disordered alloy's may be several times lower, above all where it mixes unlike masses.", "An element's sites are numbered in the order in which the structure lists them.", "Wavevectors q are in the reciprocal axes of the conventional cell.", "The remaining notes are on the crystal's structure and ground state.", "The gap in r²SCAN+rVV10 is typically 20 to 30% too narrow, by our tests."], "caution": "Some of these results are doubtful; see the notes after them.", "structure": {"cell": {"a": 11.173, "b": 5.597, "c": 5.618, "beta": 119.97}, "sites": [["Si", "4b", 0, 0.2472, 0], ["Se", "2a", 0.3722, 0, 0.6461], ["S", "2a", 0.1181, 0, 0.9115], ["S", "2a", 0.6164, 0, 0.3186], ["S", "2a", 0.8865, 0, 0.1012]], "relaxed_in": "r²SCAN+rVV10", "starting_structure": "a calculated one from the Open Quantum Materials Database"}, "values": {"conductivity_W_per_m_K": null}, "ground_state": {"method": "r²SCAN+rVV10", "program": "dft", "energy_above_hull_meV_per_atom": 13, "magnetic_order": "none"}, "notes_on_the_results": {"notes": ["The conductivity isn't settled, since the fitted force constants give imaginary phonons, among them a long sound wave of 3i cm⁻¹ at q = (0, 1/9, 0) (in the Brillouin zone of Cm), moving the atoms mostly along c, with 42% of its kinetic energy on S (14% on S2 and 14% on S1), 35% on Se and 24% on Si, which may be the fit's error or a real instability.", "With the imaginary modes simply left out, phono3py gives 3.4 W/(m K) at 600 K, as a mean over directions, with principal values from 0.50 to 9.2. That is by relaxation times and tunnelling, and without four-phonon scattering. It may be far off, and counts as no value. In our test in DFT, five real crystals with modes of up to 110i cm⁻¹ came out at 0.3 to 1.9 times their measured conductivities.", "In its harmonic spectrum, by frozen waves, a mode at Γ or on the zone's boundary is too soft, beside the calculation's noise, to be sure of its frequency or that it's real."]}, "run_times": {"this_property": ["Drawing of randomly displaced supercells: 1 s on 4 vCPUs (AMD EPYC).", "r²SCAN+rVV10 single point, 94 runs: from 6 s to 11 s (both of those: 30 atoms, 9 k-points) on 16 vCPUs (AMD EPYC), summing to 13 min.", "r²SCAN+rVV10 single point, 154 runs: from 8 s (18 atoms, 12 k-points) to 17 s (24 atoms, 12 k-points) on 4 vCPUs (AMD EPYC), summing to 33 min.", "r²SCAN DFPT permittivity and Born charges with their ground state (6 atoms, 4×4×4 k-mesh, further k-points of its own for the field's response): 12 s on 16 vCPUs (AMD EPYC).", "phono3py, harmonic phonons, after a fit of force constants to given forces (6 atoms, 2,366 q-points): 58 s on 16 vCPUs (Intel Xeon).", "phono3py, phonon Boltzmann transport by relaxation times with three-phonon scattering, after a fit of force constants to given forces (6 atoms, 2,366 q-points): 6.1 min on 16 vCPUs (Intel Xeon).", "Together these used 7.6 vCPU-hours."]}}